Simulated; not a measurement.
{"formula": "TaRuIrPt", "space_group": "Pmmm", "property": "plasma frequency and Fermi velocity", "method": {"name": "r²SCAN", "program": "The DFT code and BoltzTraP2 26.3.1", "known_error": "In our tests on 28 metals, its plasma frequencies missed the measured ones by 13% in the median and were mostly too high, most of all in the magnets Fe and FeSn, at 1.7 and 2.6 times the measured."}, "notes": ["BoltzTraP2 interpolated the bands from 546 irreducible k-points. The sums over the Fermi surface are at 300 K, without spin–orbit coupling. The plasma frequency is Drude's, unscreened. All electrons are taken to have one mean free path λ, which isn't calculated. Correlations that make electrons heavier are left out."], "structure": {"cell": {"a": 3.826, "b": 3.909, "c": 3.974}, "sites": [["Ta", "1a", 0, 0, 0], ["Ru", "1f", 0.5, 0.5, 0], ["Ir", "1d", 0.5, 0, 0.5], ["Pt", "1g", 0, 0.5, 0.5]], "relaxed_in": "r²SCAN", "starting_structure": "a calculated one from the Alexandria database"}, "values": {"plasma_frequency_eV": 5.34, "rms_fermi_velocity_1e5_m_per_s": 6.74, "resistivity_times_mean_free_path_1e-16_ohm_m2": 12.1, "lowest_plasma_frequency_eV": 4.8, "highest_plasma_frequency_eV": 5.89, "resistivity_times_mean_free_path_along_best_axis_1e-16_ohm_m2": 9.79, "resistivity_times_mean_free_path_along_worst_axis_1e-16_ohm_m2": 15.3}, "ground_state": {"method": "r²SCAN", "program": "dft", "energy_above_hull_meV_per_atom": 1, "magnetic_order": "none"}, "notes_on_the_results": {"notes": ["The plasma frequency is 5.89 eV along c, 5.27 along b and 4.80 along a, with a root mean square of 5.34. On their own k-mesh, these sums have 0.36 states per eV and atom at the Fermi level.", "The resistivity times λ is 9.79 × 10⁻¹⁶ Ω m² along c, 12.6 along b and 15.3 along a, with a harmonic mean of 12.1."]}, "run_times": {"this_property": ["r²SCAN single point with band energies, 3 runs (4 atoms, 686 k-points): from 10 s (bands at 219 k-points) to 14 s (bands at 546 k-points) on 4 vCPUs (AMD EPYC), summing to 37 s.", "BoltzTraP2, band interpolation and Boltzmann transport, 2 runs (4 atoms, 6 bands): 10 s (219 irreducible k-points) and 13 s (546 irreducible k-points) on 4 vCPUs (AMD EPYC).", "Together these used 4.0 vCPU-minutes."]}}